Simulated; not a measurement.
{"formula": "K3Ag2PdF9", "space_group": "P-3m1", "property": "refractive index and optical absorption", "method": {"name": "r²SCAN by independent particles, moved to HSE06's gap, without excitons, local fields, phonons or spin–orbit coupling", "program": "dft"}, "notes": ["Optical spectrum by independent particles, in the DFT code with r²SCAN, without excitons, local fields, phonons or spin–orbit coupling. Every transition is moved up by 0.39 eV, which makes the least direct gap 0.50 eV, as in HSE06. That is also its band gap.", "The remaining notes are on the crystal's structure and ground state.", "r²SCAN puts Cu's and Ag's filled d levels too high, so such a compound's gap is typically 1 to 2 eV too narrow, and can close."], "caution": "Some of these results are doubtful; see the notes after them.", "values": {"refractive_index_at_589_nm": null, "onset_of_direct_absorption_at_1_per_μm_eV": null}, "structure": {"cell": {"a": 6.114, "c": 7.482}, "sites": [["K", "1a", 0, 0, 0], ["K", "2d", "1/3", "2/3", 0.2846], ["Ag", "2d", "1/3", "2/3", 0.8177], ["Pd", "1b", 0, 0, 0.5], ["F", "3e", 0.5, 0, 0], ["F", "6i", 0.1538, 0.8462, 0.6552]], "relaxed_in": "r²SCAN", "starting_structure": "a calculated one from the Alexandria database"}, "ground_state": {"method": "r²SCAN", "program": "dft", "energy_above_hull_meV_per_atom": 18, "magnetic_order": "none"}, "notes_on_the_results": {"notes": ["The unshifted direct gap is under 0.15 eV. The dipoles grow as one over that gap, and a shift doesn't shrink them, so the absorption near the edge can be far too high. So none of the figures in these notes is given as a value.", "The transition across r²SCAN's least direct gap, at L, is weak: its Kane energy 2|p|²/m is 0.09 eV, as a mean over polarisations (0.14 across c and 0.00 along c). No transition at that point up to 3.0 eV higher has a mean Kane energy of 1 eV.", "Averaged over polarisations, absorption reaches 1 per μm (10⁴ cm⁻¹) at 0.50 eV, which is 0.01 eV above the band gap of 0.50 eV, and 10 per μm at 0.93 eV. At 589 nm (2.10 eV) it is 43 per μm.", "Some polarisation reaches 1 per μm at 0.50 eV, and at 0.67 eV all of them do, a spread of 0.18 eV. By axis, it is first reached at 0.50 eV across c and 0.67 eV along c.", "Up to 7 eV, the mean ε₂, smoothed by 0.1 eV, has peaks of 34 at 1.2 eV and 1.0 at 5.5 eV.", "With the ions held, the mean permittivity is 13.70 in the static limit, for a long-wave index of 3.70 and a birefringence of 0.046. At 589 nm the mean refractive index is 0.79 (0.94 across c and 0.61 along c), with a birefringence of 0.335. That photon's energy lies above the direct gap, so the index there is the real part of a complex one, and can change fast with the wavelength. The mean index doesn't rise from 656 nm to 486, where it is 1.04 and 0.40, so it has no Abbe number.", "Sunlight (AM1.5G) offers 66.8 mA/cm² above the band gap of 0.50 eV, of which a film 500 nm thick on a mirror, with no reflection at its front, absorbs 65.7. With only the radiative loss of a perfect absorber with that gap, the film's efficiency would be 14.4%.", "The shift exceeds the gap that it corrects, so the strength of the absorption near the edge is uncertain."], "on_the_method": {"known_error": "Our tests don't cover a spectrum that fails its checks."}}, "run_times": {"this_property": ["HSE06 single point with band energies, 2 runs (15 atoms, 100 k-points): 44 s (bands at 7 k-points) and 67 s (bands at 5 k-points) on 16 vCPUs (Intel Xeon).", "HSE06 single point (15 atoms, 100 k-points): 23 s on 16 vCPUs (Intel Xeon).", "r²SCAN single point with independent-particle optics (15 atoms, 144 k-points, 128 bands, k·p interpolation between the k-points): 56 s on 4 vCPUs (Intel Xeon).", "r²SCAN single point with independent-particle optics (15 atoms, 144 k-points, 1 k-point for the optics, 24 empty bands): 20 s on 4 vCPUs (Intel Xeon).", "Together these used 41 vCPU-minutes."]}}